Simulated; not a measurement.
{"formula": "ZrMoSb4", "space_group": "Cm", "property": "relaxed structure and formation energy", "method": {"name": "r²SCAN", "program": "dft", "known_error": "On compounds other than oxides and halides in our tests, it missed measured formation enthalpies by 0.06 eV per atom and volumes by 1.6% on average. Its competing phases and elements may have used any of our builds. Put on one zero, their energies agreed within 0.13 meV per atom in nine of ten, but about one magnetic run in fifty ended in another state."}, "notes": ["A learned potential took the relaxation's first steps, and DFT finished it. No distortion of lower symmetry was looked for, except any that an order of spins or orbitals brings, so the crystal may be unstable against one.", "The values with spin–orbit coupling rest on a further run, with no atom moved. All the others leave it out.", "The hull is built from a list of measured and predicted phases of these elements, in the same method. Most of those were relaxed by a learned potential and then loosely by DFT, which in a few left the potential's cell as it was.", "In our tests the cohesive energies of 22 transition metals missed by 0.4 eV per atom on average, and a compound carries its elements' errors in proportion.", "A label such as Sb1 counts that element's sites, in the structure's order.", "The formation energy is relative to ω-Zr (lower in r²SCAN than its usual form), bcc Mo and rhombohedral Sb.", "Our list of phases has no other structure of this formula, so none was compared."], "caution": "Some of these results are doubtful; see the notes after them.", "structure": {"cell": {"a": 10.334, "b": 3.666, "c": 8.505, "beta": 119.39}, "sites": [["Zr", "2a", 0, 0, 0], ["Mo", "2a", 0.3046, 0, 0.3849], ["Sb", "2a", 0.2918, 0, 0.7124], ["Sb", "2a", 0.5614, 0, 0.309], ["Sb", "2a", 0.7586, 0, 0.1026], ["Sb", "2a", 0.9943, 0, 0.6437]], "relaxed_in": "r²SCAN", "before_relaxation": {"source": "a calculated one, made by putting other elements into a structure from the Materials Project or the Crystallography Open Database and relaxing it with the learned potential PET-OMat", "space_group": "Cm", "cell": {"a": 10.37, "b": 3.683, "c": 8.48, "beta": 119.65}, "sites": [["Zr", "2a", 0, 0, 0], ["Mo", "2a", 0.298, 0, 0.3785], ["Sb", "2a", 0.2866, 0, 0.7088], ["Sb", "2a", 0.5562, 0, 0.3056], ["Sb", "2a", 0.7533, 0, 0.0896], ["Sb", "2a", 0.9877, 0, 0.636]]}}, "values": {"formation_energy_eV_per_atom": -0.3, "energy_above_hull_meV_per_atom": 18, "cohesive_energy_eV_per_atom": 3.88, "band_gap_eV": 0.0, "states_at_fermi_level_per_eV_per_atom": 0.07, "unenhanced_sommerfeld_coefficient_mJ_per_K2_per_mol_of_atoms": 0.16, "density_g_per_cm3": 7.97, "volume_Å3_per_atom": 23.4, "magnetic_order": "none", "formation_energy_with_spin_orbit_eV_per_atom": -0.299, "band_gap_with_spin_orbit_eV": 0.0, "states_at_fermi_level_with_spin_orbit_per_eV_per_atom": 0.08, "dimensions_of_bonding": 3, "is_polar": true, "nearest_neighbours_Å": {"Mo–Sb": 2.8, "Sb–Sb": 2.83, "Zr–Sb": 2.97}, "neighbours": {"Zr": "8 Sb at 2.97 to 3.02 Å, 1 Mo at 3.24 Å and 2 Zr at 3.67 Å", "Mo": "8 Sb at 2.80 to 3.02 Å and 1 Zr at 3.24 Å", "Sb1": "3 Sb (1 at 2.83 and 2 at 3.05 Å), 1 Mo at 2.85 Å and 2 Zr at 2.97 Å", "Sb2": "3 Mo (2 at 2.92 and 1 at 3.02 Å), 2 Zr at 3.01 Å and 3 Sb (1 at 3.28 and 2 at 3.29 Å)", "Sb3": "2 Mo at 2.87 Å, 3 Zr (2 at 3.00 and 1 at 3.02 Å) and 3 Sb (1 at 3.28 and 2 at 3.29 Å)", "Sb4": "2 Mo at 2.80 Å, 3 Sb (1 at 2.83 and 2 at 3.05 Å) and 1 Zr at 3.00 Å"}, "shortest_distances_of_other_pairs_Å": {"Mo–Mo": 3.67}, "lowest_mixture_of_other_formulas": [{"formula": "ZrSb2", "space_group": "Pnnm", "share_of_atoms": 0.5, "formation_energy_eV_per_atom": -0.637, "structure_is_from": "the Materials Project"}, {"formula": "Sb", "share_of_atoms": 0.333}, {"formula": "Mo", "share_of_atoms": 0.167}], "energy_above_that_mixture_meV_per_atom": 18}, "notes_on_the_results": {"notes": ["The states at the Fermi level are averaged over about 0.1 eV. Its bands overlap so little that this average may be what gives it most of them, so they and the Sommerfeld coefficient are only rough.", "The relaxed crystal is itself among the listed phases, one built by analogy with a form of HfMoSb₄.", "No lower state came from starting with parallel or opposed spins.", "Any gap is under 0.05 eV, as the valence and conduction bands touch or nearly do. They are at most 0.01 eV apart.", "With spin–orbit coupling it has no gap, as the valence and conduction bands overlap by at least 0.02 eV.", "Its bands, in r²SCAN, touch or overlap only slightly, and that functional can close a real gap."]}, "run_times": {"relaxation_and_ground_state": ["r²SCAN single point, 9 runs (6 atoms): from 6 s (240 k-points, light settings) to 54 s (675 k-points) on 4 vCPUs, summing to 3.4 min.", "r²SCAN single point, 4 runs (12 atoms, 120 k-points, spin-polarised, light settings): 11 to 19 s each on 16 vCPUs, summing to 57 s.", "r²SCAN relaxation (6 atoms, 144 k-points, 6 steps): 72 s on 4 vCPUs (AMD EPYC 7R43).", "r²SCAN single point with band energies, 2 runs (6 atoms, 384 k-points): 27 s (bands at 43 k-points) and 39 s (bands at 434 k-points) on 4 vCPUs (Intel Xeon 6975P-C).", "r²SCAN single point with band energies, 2 runs (6 atoms, 384 k-points): 7 s (bands at 45 k-points) and 22 s (bands at 1,431 k-points) on 16 vCPUs (AMD EPYC).", "r²SCAN single point with density of states (6 atoms, 144 k-points, 1,152-point k-mesh for the density of states): 55 s on 4 vCPUs (Intel Xeon Platinum 8259CL).", "r²SCAN+SOC single point with density of states (6 atoms, 144 k-points, 1,152-point k-mesh for the density of states): 8 s on one H100 GPU.", "r²SCAN+SOC single point with band energies (6 atoms, 144 k-points, bands at 13 k-points): 45 s on 4 vCPUs (Intel Xeon 6975P-C).", "Together these used 52 vCPU-minutes and 8 s of an H100."]}}